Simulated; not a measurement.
{"formula": "FePt2Cu", "space_group": "I4/mmm", "property": "electric field gradients and quadrupole couplings", "method": {"name": "r²SCAN", "program": "dft", "known_error": "These runs use the DFT code's usual PAW data, as the ground state did."}, "notes": ["The gradients are for atoms at rest. Vzz is the tensor's principal value of largest size. A coupling is the size of eQVzz/h, for the isotope's tabulated quadrupole moment Q (Stone, IAEA, INDC(NDS)-0833, 2021).", "Spin–orbit coupling is left out, which can move the gradients at and beside Pt. In our tests it moved some heavy elements' by next to nothing, and Bi's in Bi₂Se₃ by over half.", "We haven't compared a gradient at Pt with measurement, so the known error doesn't cover it.", "The gradients are those of the magnetic state, whose order, uneven filling of the orbitals or slight distortion can give a site a gradient or an asymmetry that the structure's symmetry forbids. Where it makes a site's atoms differ, the largest is given. An NQR line leaves out the hyperfine field of that order, which would split it.", "The remaining notes are on the crystal's structure and ground state.", "r²SCAN can give a metal moments that are too large, or that the real one lacks, and can choose the wrong order."], "caution": "Some of these results are doubtful; see the notes after them.", "structure": {"cell": {"a": 3.933, "c": 7.08}, "sites": [["Fe", "2a", 0, 0, 0], ["Pt", "4d", 0, 0.5, 0.25], ["Cu", "2b", 0, 0, 0.5]], "relaxed_in": "r²SCAN", "starting_structure": "a calculated one from the Open Quantum Materials Database"}, "values": {"sites": {"Fe": {"Vzz_1e21_V_per_m2": -1.05, "asymmetry": 0.0}, "Pt": {"Vzz_1e21_V_per_m2": 9.68, "asymmetry": 0.0, "Vzz_axis": "along c"}, "Cu": {"Vzz_1e21_V_per_m2": -1.55, "asymmetry": 0.0, "isotope": "63Cu", "quadrupole_coupling_size_MHz": 8.26, "highest_NQR_line_MHz": 4.13}}}, "ground_state": {"method": "r²SCAN", "program": "dft", "energy_above_hull_meV_per_atom": 0, "magnetic_order": "ferromagnetic"}, "notes_on_the_results": {"notes": ["By Löwdin's projections in the DFT code, Pt's d orbitals hold 9.11 electrons, and dxy + dx²−y² − (dxz + dyz)/2 − dz² is −0.07, with z along the axis of Vzz. These counts move charge from anions to cations, so they compare only between sites with like neighbours, and to about 0.03 electron. A positive imbalance makes Vzz more positive, but uneven p orbitals, which aren't counted, often outweigh it.", "The gradient at Pt is what is left of large parts that cancel.", "At Fe and Cu, a coarser mesh of k-points may change the gradient by up to a quarter, or by 0.04 × 10²¹ V/m² where it is small."]}, "run_times": {"this_property": ["r²SCAN single point with electric field gradients (4 atoms, 18,432 k-points, spin-polarised): 66 s on 16 vCPUs (Intel Xeon).", "r²SCAN single point with electric field gradients on a coarser k-mesh as a check (4 atoms, 7,776 k-points, spin-polarised): 2.0 min on 4 vCPUs (Intel Xeon).", "r²SCAN single point (4 atoms, 3,888 k-points, spin-polarised): 81 s on 4 vCPUs (AMD EPYC).", "Together these used 31 vCPU-minutes."]}}